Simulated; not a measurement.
{"material": "amorphous P₀.₈Mg₀.₂O₂.₂ on monolayer MoS₂", "family": "amorphous insulators on monolayer channels", "design": {"channel": "MoS2", "host": "P", "guest": "Mg", "share": 0.2, "nitrogen": 0}, "what": "band alignment of amorphous P₀.₈Mg₀.₂O₂.₂ and monolayer MoS₂, as the mean of 16 stacks", "method": "A stack is periodic, with one perfect trigonal prismatic sheet of 12 formula units between the two faces of a film of the insulator. The film was melted and quenched alone by the learned potential PET-MAD, with every mass set to 25 u, and four hydrogens on each face, which extra anions balance (two H₂O in an oxide). Restraints kept it within 21 Å, the anions apart, and each hydrogen on an anion near its face. That potential, with D3's dispersion, laid the sheet on the film and set the stack's height. Then r²SCAN+rVV10 relaxed its atoms for up to about eight steps at Γ, and r²SCAN at one other k-point lined up the sheet and the film's middle by the potentials at their atoms. The insulator's edges are medians over 5 cells of the glass alone, which PET-MAD quenched and r²SCAN relaxed. They are from PBE0 with 1/ε∞ of exact exchange, in one snapshot of PET-MAD's zero-point and 300 K vibrations. The sheet is cut from the 2H crystal, as r²SCAN+rVV10 relaxes that. Its edges are the free sheet's in HSE06, each moved as spin–orbit coupling moves r²SCAN's. The code is our DFT code, but for the crystal, the spin–orbit shifts and the glass's ε∞, which are VASP's. The optical permittivity is from r²SCAN in VASP.", "check_against_measurements": {"summary": "This method failed its check, against 20 barriers for holes by photoemission on MoS₂ and WS₂ of one or more layers. A change of insulator was 1.31 eV off (root mean square), where 0.5 was allowed and predicting no change gives 1.28. The values were 1.0 eV off, and the worst, one each of TiO₂ and ZnO, 2.5 eV. Three changes of channel on silica were 0.95 eV off, against 0.57. Six conduction edges by internal photoemission were from 0.4 eV too low to 1.4 eV too high. These figures are from before hydrogen was tethered to the anions in the melt. The channel's gap, which the barrier for electrons subtracts, is unchecked, as are the density, the permittivity and the bonds.", "properties": {}}, "caveats": ["The barriers rest on the dipoles of the film's faces, which the potential and the assumed amount of hydrogen set, and the standard errors leave that out. The potential feels no long-range field, and nothing keeps a film unpolarised. So a stack's barriers are for the film's middle, between faces whose own can differ by 2 eV. An insulator that is grown on a sheet may meet it quite differently, and its screening of the sheet's gap isn't included.", "A stack has a gap if r²SCAN gives it over 0.3 eV at its one k-point. The others are averaged in, and the mean is unsound if they are the majority.", "By our own rule, a cell is partly crystallised if its cations' strongest Bragg peak is over half a perfect crystal's. Glassy ones have 0.15 to 0.4 of it, and some lie between.", "The hybrid's gaps of these glasses can miss those of real films by about 2 eV either way. Silica's is 9.9 eV against a measured 8.9 (Afanas'ev and Stesmans, 2000).", "The quick quench leaves defects in some films, such as molecules of water, or silicon with under four anions."], "percent_of_stacks_with_a_gap": 75.0, "channel_gap_ev": 2.088, "values": {"electron_barrier_ev": 2.869, "hole_barrier_ev": 4.214, "insulator_gap_ev": 9.172, "density_g_cm3": 2.02, "optical_permittivity": 2.019}, "standard_errors_of_sampling": {"electron_barrier_ev": 0.389, "hole_barrier_ev": 0.378, "insulator_gap_ev": 0.335, "density_g_cm3": 0.055, "optical_permittivity": 0.042}, "standard_deviation_between_stacks_ev": 1.325, "with_the_glass_edges_from": {"r2scan": {"electron_barrier_ev": 1.71, "hole_barrier_ev": 1.578}, "hse06": {"electron_barrier_ev": 1.968, "hole_barrier_ev": 2.43}, "dielectric_dependent_pbe0_at_rest": {"electron_barrier_ev": 3.258, "hole_barrier_ev": 4.597}}, "partly_crystallised_but_counted_with_the_rest": {"stacks": "0 of 16", "cells_of_the_glass": "0 of 5"}, "estimate_for_four_sheets": {"how": "No such stack was calculated. Four free sheets' edges are placed by the potentials at their outermost sheet's atoms, in the monolayer's line-up. They are from a 6×6 k-mesh, which can widen the gap by about 0.1 eV.", "electron_barrier_ev": 2.877, "hole_barrier_ev": 4.754, "channel_gap_ev": 1.541}, "definitions": "The barrier for holes is the channel's valence edge less the insulator's, and that for electrons is the insulator's conduction edge less the channel's. By our own rule, the glass's valence edge passes over one filled level for every 20 anions, which in oxides usually puts it 0.2 to 0.7 eV under the highest, and with nitrogen can put it further. Its conduction edge passes over up to as many empty levels that are spread over fewer than ten atoms.", "run_times": ["r²SCAN and HSE06 on the channel in our DFT code, 2 runs (3 to 12 atoms): 8 to 30 s each on 16 vCPUs (AMD EPYC, Intel Xeon).", "melt, quench and vibrations of the glass with PET-MAD, 6 runs (112 atoms): 2,535 to 2,893 s each on 4 vCPUs (AMD EPYC).", "r²SCAN relaxation of the glass in our DFT code, with no result: 626 s on 16 vCPUs (AMD EPYC).", "r²SCAN relaxation of the glass in our DFT code, 5 runs (112 atoms): 201 to 725 s each on 16 vCPUs (AMD EPYC).", "levels of the glass in our DFT code, once with HSE06 and twice with dielectric-dependent PBE0, 5 runs (112 atoms): 288 to 422 s each on 16 vCPUs (AMD EPYC).", "melt and quench of the film with PET-MAD, 16 runs (140 atoms): 1,125 to 2,765 s each on 4 vCPUs (AMD EPYC, Intel Xeon).", "relaxation of the sheet on the film with PET-MAD and D3, 16 runs (176 atoms): 482 to 892 s each on 4 vCPUs (AMD EPYC).", "r²SCAN+rVV10 relaxation of the stack in our DFT code, 16 runs (176 atoms): 70 to 193 s each on 16 vCPUs (AMD EPYC, Intel Xeon)."]}